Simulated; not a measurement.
{"formula": "Ti4PdZn", "space_group": "P4/mmm", "property": "orbital make-up of the electronic states", "method": {"name": "r²SCAN, with Löwdin's projections of the states", "program": "our DFT code", "known_error": "In our tests on 61 crystals, our DFT code and VASP agreed within 0.05 eV on a centre and 1 point on a share nine times in ten, but another choice of orbitals often changes a share by 10 to 60% of itself, and typically moves a centre by 0.1 eV, or by 0.3 for an early metal's d and 0.7 for a metal's p."}, "notes": ["Our DFT code projects the states on free atoms' orbitals, made orthogonal by Löwdin's method, and our own script averages over energy, so counts and shares are approximate.", "A shell's centre is the mean energy of the middle 80% of its filled states, over all its element's atoms, and its marks are the means around their 10% and 90% points. Its count includes its share of the bonds, so a formally empty shell has one too.", "In our tests against measurement (in arXiv:1505.05245 and arXiv:2007.11150), r²SCAN put the d states of Zn and Cd 1.6 to 3.2 eV too high.", "Energies are from the Fermi level, and states are counted down to −12 eV, or −17 for Ti 3d and Zn 3d. A shell may have gaps between its marks, so its centre is a mean and needn't be a level. Weight in a distant band can pull a mark far out, and the centre too.", "Densities of states are of both spins, and are converged to about 5%, except beside narrow peaks and in dips. Those at the Fermi level are averaged over about 0.1 eV, so beside a steep edge they take in its tail.", "The rest of the states lies in shells that aren't named, such as most elements' outer s, or in no orbital, as between the atoms. Most metals' empty p shells aren't projected on, so their neighbours' counts and shares take in part of that weight."], "values": {"filled_shells": {"Ti 3d": {"electrons_per_atom": 3.0, "centre_eV": -1.41, "lower_mark_eV": -3.9, "upper_mark_eV": -0.4}, "Pd 4d": {"electrons_per_atom": 9.2, "centre_eV": -4.08, "lower_mark_eV": -5.0, "upper_mark_eV": -2.5}, "Zn 3d": {"electrons_per_atom": 9.9, "centre_eV": -7.29, "lower_mark_eV": -7.5, "upper_mark_eV": -7.1}}, "states_at_the_fermi_level_per_eV_per_atom": 0.7, "mean_states_per_eV_per_atom_in_ranges_from_the_fermi_level": {"−1.5 to 0 eV": 1.1, "−0.3 to 0 eV": 0.6, "0 to 0.3 eV": 0.71, "0 to 1.5 eV": 1.39}, "shares_at_the_fermi_level_percent": {"Ti 3d": 70, "Pd 4d": 5, "the rest": 25}, "states_at_the_fermi_level_per_eV_per_atom_of_its_element": {"Ti 3d": 0.74, "Pd 4d": 0.2, "Zn 3d": 0.014}}, "structure": {"cell": {"a": 3.068, "c": 10.188}, "sites": [["Ti", "2g", 0, 0, 0.3365], ["Ti", "2h", 0.5, 0.5, 0.1643], ["Pd", "1a", 0, 0, 0], ["Zn", "1d", 0.5, 0.5, 0.5]], "relaxed_in": "r²SCAN", "starting_structure": "a calculated one, made by putting other elements into a structure from the Materials Project or the Crystallography Open Database and relaxing it with the learned potential PET-OMat"}, "ground_state": {"method": "r²SCAN", "program": "our DFT code", "energy_above_hull_meV_per_atom": 0, "magnetic_order": "none"}, "notes_on_the_results": {"notes": ["Within 1.5 eV of the Fermi level the density of states, per eV and atom and averaged over about 0.1 eV, is highest (2.19) at −0.90 eV. It stays above half of that from −1.33 to −0.68 eV. Within 1.5 eV of the Fermi level it is lowest (0.54) at the lower end of that range."]}, "run_times": {"this_property": ["Our DFT code, r²SCAN single point with density of states (6 atoms, 576 k-points, 3,087-point k-mesh for the density of states): 32 s on 4 vCPUs (AMD EPYC)."]}}